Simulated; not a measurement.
{"formula": "KTlUO4", "space_group": "I4mm", "property": "refractive index and optical absorption", "method": {"name": "r²SCAN by independent particles, moved to HSE06's gap, without excitons, local fields, phonons or spin–orbit coupling", "program": "dft", "known_error": "In our tests on 54 crystals with direct gaps over 1.2 eV, it missed the refractive index measured below the gap by 3% on average, while Abbe numbers were about a quarter too high, and absorption near the edge was often only half the measured."}, "notes": ["The onsets share the error of HSE06's gap. In our three tests on gaps that end in an empty f level, HSE06 without spin–orbit coupling lay 0 to 1.1 eV above the measured optical gap.", "The remaining notes are on the crystal's structure and ground state.", "Where empty 5f levels set the gap, that in r²SCAN can be far narrower than a hybrid functional's, and we haven't tested it against measurement.", "With spin–orbit coupling a gap in r²SCAN is usually too narrow, so it needn't be nearer the real one than the gap without."], "caution": "Some of these results are doubtful; see the notes after them.", "values": {"refractive_index_at_long_wavelengths": 2.02, "electronic_permittivity": 4.08, "refractive_index_at_589_nm": 2.08, "refractive_index_at_589_nm_by_polarisation": {"across c": 2.07, "along c": 2.1}, "birefringence_at_long_wavelengths": 0.047, "birefringence_at_589_nm": 0.034, "abbe_number": 24, "onset_of_direct_absorption_at_1_per_μm_eV": 3.98, "onset_above_band_gap_eV": 0.32, "onset_of_direct_absorption_at_10_per_μm_eV": 4.58, "direct_absorption_at_589_nm_per_μm": 0, "efficiency_of_an_ideal_solar_cell_0.5_μm_thick_by_direct_absorption_percent": 0.1}, "structure": {"cell": {"a": 4.349, "c": 13.534}, "sites": [["K", "2a", 0, 0, 0], ["Tl", "2a", 0, 0, 0.3055], ["U", "2a", 0, 0, 0.6543], ["O", "2a", 0, 0, 0.5126], ["O", "2a", 0, 0, 0.7971], ["O", "4b", 0, 0.5, 0.1524]], "relaxed_in": "r²SCAN", "starting_structure": "a calculated one from the Alexandria database"}, "ground_state": {"method": "r²SCAN", "program": "dft", "energy_above_hull_meV_per_atom": 16, "magnetic_order": "none"}, "notes_on_the_results": {"notes": ["Every transition is moved up by 1.69 eV, which makes the least direct gap 3.83 eV, as in HSE06. The band gap in HSE06 is 3.66 eV, and without phonons nothing is absorbed between the two.", "The transition across r²SCAN's least direct gap, at Γ, is forbidden or nearly so: its Kane energy 2|p|²/m is under 0.01 eV. The first transition at that point whose mean Kane energy is 1 eV or more lies 2.58 eV higher.", "The polarisations' onsets lie close together: their spread, from where one reaches 1 per μm to where all do, is 0.01 eV.", "Up to 11 eV, the mean ε₂, smoothed by 0.1 eV, has 5 peaks, of which the lowest in energy and the most prominent are 0.43 at 4.2 eV, 3.1 at 4.8 eV, 6.2 at 7.1 eV and 5.8 at 7.8 eV.", "With an empty 5f shell, the real absorption can begin far under HSE06's gap. UO₃'s begins about 1 eV under it (Wei et al., Chem. Sci. 16, 6744, 2025), and uranyl salts absorb from 2.5 eV (Skrodzki et al., Sci. Rep. 8, 11629, 2018), though our HSE06 gives UO₂F₂ a gap of 5.0 eV. If p, d or f levels of Tl and uranium form a band edge, spin–orbit coupling mixes them, which can brighten a weak or forbidden transition, though not one that parity forbids. r²SCAN misplaces the f levels of uranium, so the transitions from or to them are unreliable.", "Spin–orbit coupling, which is left out, narrows the least direct gap by 0.31 eV, and may move the onsets by as much. A solar cell's efficiency could be far from this one."]}, "run_times": {"this_property": ["HSE06 single point with band energies (7 atoms, 64 k-points, bands at 4 k-points): 4.4 min on 16 vCPUs (Intel Xeon).", "r²SCAN single point with independent-particle optics (7 atoms, 147 k-points, 68 bands, k·p interpolation between the k-points): 33 s on 4 vCPUs (Intel Xeon).", "r²SCAN single point with independent-particle optics (7 atoms, 147 k-points, 1 k-point for the optics, 24 empty bands): 17 s on 4 vCPUs (Intel Xeon).", "Together these used 74 vCPU-minutes."]}}